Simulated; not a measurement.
{"formula": "Rb2MgH4", "space_group": "Pnma", "property": "band gap", "method": {"name": "HSE06, without phonons or spin–orbit coupling, but for the values that name the coupling", "program": "dft"}, "notes": ["HSE06's band edges were sought on its k-mesh, at points where the ground state's bands lie at or near their edges, and where its own levels pointed to a narrower gap. So a place that symmetry doesn't fix is usually taken from those bands, and is only rough.", "Coordinates of k are in the reciprocal axes of the conventional cell."], "structure": {"cell": {"a": 8.136, "b": 6.319, "c": 11.138}, "sites": [["Rb", "4c", 0.009, 0.25, 0.1979], ["Rb", "4c", 0.3462, 0.25, 0.9151], ["Mg", "4c", 0.2762, 0.25, 0.5794], ["H", "4c", 0.188, 0.25, 0.4259], ["H", "4c", 0.5013, 0.25, 0.5801], ["H", "8d", 0.1935, 0.0126, 0.6534]], "relaxed_in": "r²SCAN", "starting_structure": "a calculated one from the Materials Project"}, "values": {"band_gap_eV": 4.97, "gap_type": "indirect", "valence_top_at": "near k = (0, 0.23, 0)", "conduction_bottom_at": "zone-boundary point k = (0, 0.5, 0.5)", "least_direct_gap_eV": 5.01, "least_direct_gap_at": "near k = (0, 0.29, 0)", "band_gap_with_spin_orbit_eV": 4.97}, "ground_state": {"method": "r²SCAN", "program": "dft", "energy_above_hull_meV_per_atom": 27, "band_gap_eV": 4.44, "magnetic_order": "none"}, "notes_on_the_results": {"notes": ["Spin–orbit coupling doesn't change the gap in r²SCAN on this structure, and so is taken not to change HSE06's.", "The remaining notes are on the crystal's structure and ground state.", "The crystal lies 27 meV per atom above another structure of this formula, one built by analogy in space group I4/mmm."], "on_the_method": {"known_error": "In our tests on crystals other than halides to which it gave 4 to 6 eV, HSE06 missed 14 measured band gaps by 0.4 eV on average, nearly always too narrow, and 28 edges of absorption by as much, either way."}}, "run_times": {"this_property": ["HSE06 single point with band energies (28 atoms, 12 k-points, bands at 9 k-points): 30 s on 16 vCPUs (AMD EPYC).", "r²SCAN+SOC single point with band energies (28 atoms, 16 k-points, with a search for the band edges over many further k-points): 26 s on 16 vCPUs (AMD EPYC).", "Together these used 15 vCPU-minutes.", "Of these, the runs added for a study of the band edges with spin–orbit coupling (methods run: r²SCAN+SOC) used 6.9 vCPU-minutes.", "A calculation may also rest on runs that weren't added for it."]}}